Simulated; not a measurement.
{"formula": "Sr8Cu4Mn6O15S4", "space_group": "C2/m", "property": "magnetic ground state among collinear orders", "method": {"name": "r²SCAN", "program": "dft", "known_error": "On oxides and halides that come out as metals without a U in our tests, it told rightly whether a magnet has a net moment or is an antiferromagnet in 25 of 44, and gave moments to 32 of 38 that have no magnetic order. Its competing phases and elements may have used any of our builds. Put on one zero, their energies agreed within 0.13 meV per atom in nine of ten, but about one magnetic run in fifty ended in another state."}, "notes": ["The moments are spins alone, and a site's is that within a sphere whose radius is about 0.4 of its atom's shortest bond.", "A label such as Mn1 counts that element's sites, in the structure's order.", "The polarisation is averaged over about 0.1 eV.", "Moments that are too large can reverse the polarisation's sign, as they do in iron.", "In our tests r²SCAN made most magnetic metals' net moments too large, a few by over half. A weak moment can be several times too large, and even a large one may not be real.", "Without a U, r²SCAN can turn an insulating oxide or halide with moments into a metal."], "caution": "Some of these results are doubtful; see the notes after them.", "values": {"magnetic_order": "ferrimagnetic", "kind_of_order_is_decided_in_this_method": false, "net_moment_μB_per_formula_unit": 7.3, "magnetisation_T": 0.16, "site_moments_μB": {"Mn1": 2.93, "Mn2": [3.34, -3.34], "O1": 0.06, "O2": 0.04, "O3": 0.04, "O4": [0.04, -0.04], "O5": [0.04, -0.04], "O6": [0.04, -0.04], "O7": [0.05, -0.05], "O8": [0.09, -0.03]}, "spin_polarisation_at_fermi_level_percent": 49, "list_of_orders": [{"order": "the ground state's order (spins opposed in none of the Mn1–Mn1 pairs at 3.74 Å, none of the Mn2–Mn2 pairs at 3.81 Å, half of the Mn1–Mn2 pairs at 3.87 Å, none of the Mn2–Mn2 pairs at 3.88 Å and all at 9.86 Å)", "energy_meV_per_magnetic_atom": -6.5}, {"order": "spins opposed in none of the Mn1–Mn1 pairs at 3.74 Å, none of the Mn2–Mn2 pairs at 3.81 Å, none of the Mn1–Mn2 pairs at 3.87 Å, none of the Mn2–Mn2 pairs at 3.88 Å and all at 9.86 Å", "energy_meV_per_magnetic_atom": 0.0}, {"order": "parallel spins", "energy_meV_per_magnetic_atom": 0}, {"order": "spins opposed in all of the Mn1–Mn1 pairs at 3.74 Å, all of the Mn2–Mn2 pairs at 3.81 Å, all of the Mn1–Mn2 pairs at 3.87 Å, all of the Mn2–Mn2 pairs at 3.88 Å and all at 9.86 Å", "energy_meV_per_magnetic_atom": 64}]}, "structure": {"cell": {"a": 5.483, "b": 34.357, "c": 5.483, "beta": 90.3}, "sites": [["Sr", "8j", 0.2426, 0.0577, 0.7573], ["Sr", "8j", 0.2478, 0.1656, 0.7522], ["Cu", "4g", 0, 0.2501, 0], ["Cu", "4h", 0, 0.2501, 0.5], ["Mn", "4i", 0.242, 0, 0.2419], ["Mn", "8j", 0.2463, 0.388, 0.7463], ["O", "2a", 0, 0, 0], ["O", "2b", 0, 0.5, 0], ["O", "2c", 0, 0, 0.5], ["O", "4g", 0, 0.1145, 0], ["O", "4g", 0, 0.3817, 0], ["O", "4h", 0, 0.1183, 0.5], ["O", "4h", 0, 0.3783, 0.5], ["O", "8j", 0.219, 0.4463, 0.7192], ["S", "8j", 0.2495, 0.2089, 0.2499]], "relaxed_in": "r²SCAN", "starting_structure": "a calculated one from the Materials Project"}, "ground_state": {"method": "r²SCAN", "program": "dft", "energy_above_hull_meV_per_atom": 20}, "notes_on_the_results": {"notes": ["By their coarse meshes of k-points, the list's energies can be several meV off.", "The magnetic order is undecided, since the lowest states are too close to rank with confidence. One of them has a net moment of 9.5 μB per formula unit, and the values are for another. Spins are parallel out to 3.81 Å, and opposed in half of the Mn1–Mn2 pairs at 3.85 Å and in none of the Mn2–Mn2 pairs at 3.89 Å. The pairs that O bridges at over 140° are Mn–O–Mn at 3.74 to 3.92 Å (160 to 180°), all parallel; and Mn–O–Mn at 3.85 Å (165°), half opposed.", "This is the lowest state found from 32 collinear starts. The list's distances and energies, per Mn, are from rougher runs with fewer k-points, on the structure relaxed from parallel spins. With the two compared states relaxed and with the full k-points, this state lies 9.2 meV per Mn below parallel spins. The list leaves out further states, from +1.0 up.", "In its magnetic order, a distortion shifts atoms by up to 0.03 Å, which is averaged out in the structure that is given."]}}